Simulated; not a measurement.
{"formula": "Ca3In2As4", "space_group": "Pnnm", "property": "point defect", "of": {"defect": "Ca vacancy", "site": ["Ca", "4g", 0.2779, 0.1954, 0]}, "method": {"name": "HSE06 supercell at one k-point, with the atoms held where r²SCAN+rVV10 left them after a search in PBEsol, and corrected for its size", "program": "VASP 6.6.1, with our DFT code for the band gap and the permittivities, and pydefect 0.10.1 for the correction"}, "notes": ["Charges from +2 to −2 were calculated, in a supercell of 72 atoms whose images lie 10.9 Å apart. There, at one mean-value k-point, away from Γ, VASP relaxed 30 defect structures with PBEsol, and then, with r²SCAN+rVV10, the best at each charge that the defect held. A relaxation stops, often at its first step in the second functional, once it is predicted to gain under 4 meV more in the first or 8 meV in the second, and that gain is counted. One that runs out of steps may have up to 50 meV left. The size correction (after Kumagai and Oba) uses a static permittivity of 16 to 24 by axis. Of two sites it is on the one that is lowest at a charge of −2, by 0.12 eV in PBEsol. Its other charges were started only there, and on another site its levels may differ.", "At a charge of 0 or above, the vacancy's holes can bond the anions around it in many ways. So further starting structures brought those anions together, or moved one towards the empty site. The most promising new structures, if any, were also relaxed in r²SCAN+rVV10, and count where it finds them clearly lower. A still lower one isn't ruled out.", "A shallow level's depth isn't the hybrid's own, since the model takes its mass and permittivity from the study in r²SCAN."], "caution": "The crystal's structure or ground state is in some doubt; see the notes after the results.", "structure": {"cell": {"a": 6.606, "b": 16.095, "c": 4.314}, "sites": [["Ca", "2a", 0, 0, 0], ["Ca", "4g", 0.2779, 0.1954, 0], ["In", "4g", 0.14, 0.4117, 0], ["As", "4g", 0.2289, 0.827, 0], ["As", "4g", 0.2576, 0.5708, 0]], "relaxed_in": "r²SCAN+rVV10", "starting_structure": "a calculated one from the Materials Project"}, "values": {"host_band_gap_eV": 0.88, "stable_charges": [0, -1, -2], "transition_levels": [{"charges": "0/-1", "above_valence_band_eV": 0.01, "below_conduction_band_eV": 0.86, "kind": "shallow acceptor"}, {"charges": "-1/-2", "above_valence_band_eV": 0.04, "below_conduction_band_eV": 0.83, "kind": "shallow acceptor"}]}, "ground_state": {"method": "r²SCAN+rVV10", "program": "our DFT code", "energy_above_hull_meV_per_atom": 0, "magnetic_order": "none"}, "notes_on_the_results": {"notes": ["VASP then ran HSE06 on three of the defect's structures and on the perfect cell, with the atoms held. Those are the states that were stable in r²SCAN or might become so, and the hybrid hasn't tested any other charge. The valence-band top is the perfect cell's highest level, moved by r²SCAN's step from its k-point to the true top, and the gap of 0.9 eV is HSE06's by our DFT code.", "As the Fermi level rises through the gap, the defect's charge goes from 0 to −1, then −2. (0/−1) is shallow: no deeper state of its hole was found, and a hydrogen-like model with a calculated band mass of 0.27 free-electron masses binds it by roughly 0.01 eV. (−1/−2) is shallow: no deeper state of its hole was found, and a hydrogen-like model with a calculated band mass of 0.27 free-electron masses binds it by roughly 0.04 eV. No positive state was found to be stable in the gap.", "Counting from the valence-band top, the study from r²SCAN+rVV10's energies, in the same gap, has (0/−1) shallow, about 0.01 eV from the valence-band top by a hydrogen-like model; (−1/−2) shallow, about 0.04 eV from the valence-band top by a hydrogen-like model.", "At a charge of −2, its 6 nearest As (at first 2.95 to 3.37 Å away) move by up to 0.2 Å outwards, and its nearest In (at first 3.60 Å away) moves about 0.1 Å inwards.", "The remaining notes are on the crystal's structure and ground state.", "Learned potentials relaxed some other structures of this formula and put them higher, and DFT didn't calculate them, so one may still be lower.", "At its size, the gap in r²SCAN+rVV10 is typically 20 to 40% too narrow, by our tests, and can be under half the real one."], "on_the_method": {"known_error": "This sort of defect wasn't checked systematically, but donors' levels deeper than 0.1 eV were 0.3 eV from measured ones on average, and anion vacancies' 0.5 eV."}}, "run_times": {"this_property": ["Our DFT code, r²SCAN single point, 2 runs (18 atoms): 15 s (24 k-points) and 22 s (84 k-points) on 4 vCPUs (AMD EPYC).", "Our DFT code, r²SCAN single point with band energies (18 atoms, 48 k-points, bands at 90 k-points): 24 s on 16 vCPUs (AMD EPYC).", "Our DFT code, r²SCAN single point with band energies (18 atoms, 48 k-points, bands at 4 k-points): 20 s on 4 vCPUs (AMD EPYC).", "Our DFT code, HSE06 single point with band energies (18 atoms, 32 k-points, bands at 1 k-point): 1.9 min on 32 vCPUs (Intel Xeon).", "Our DFT code, r²SCAN single point with band energies (18 atoms, 64 k-points, bands at 4 k-points): 21 s on 4 vCPUs (AMD EPYC).", "Our DFT code, r²SCAN DFPT Γ-point phonons, permittivity and Born charges with their ground state (18 atoms, 84 k-points, further k-points of its own for the field's response): 8.8 min on 16 vCPUs (Intel Xeon).", "pydefect, finite-size charge corrections, 26 runs: 2 to 4 s each on 4 vCPUs, summing to 60 s.", "Its runs, timed or not, include those on the perfect crystal, and the semilocal search for the defect's structures."]}}